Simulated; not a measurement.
{"formula": "KTlHgCl4", "space_group": "P2_1/m", "property": "orbital make-up of the electronic states", "method": {"name": "r²SCAN+rVV10, with Löwdin's projections of the states", "program": "our DFT code", "known_error": "In our tests on 61 crystals, our DFT code and VASP agreed within 0.05 eV on a centre and 1 point on a share nine times in ten, but another choice of orbitals often changes a share by 10 to 60% of itself, and typically moves a centre by 0.1 eV, or by 0.3 for an early metal's d and 0.7 for a metal's p."}, "notes": ["Our DFT code projects the states on free atoms' orbitals, made orthogonal by Löwdin's method, and our own script averages over energy, so counts and shares are approximate.", "A shell's centre is the mean energy of the middle 80% of its filled states, over all its element's atoms, and its marks are the means around their 10% and 90% points. Its count includes its share of the bonds, so a formally empty shell has one too.", "Energies are from the valence-band top, and states are counted down to −17 eV. A shell may have gaps between its marks, so its centre is a mean and needn't be a level. Weight in a distant band can pull a mark far out, and the centre too.", "The shares of the highest filled and the lowest empty state are means over any states that are degenerate with them. Those within 0.3 eV can differ, since a flatter band nearby can outweigh that state.", "These states are calculated without spin–orbit coupling, which would split Hg 5d and Tl 6p.", "The remaining notes are on the crystal's structure and ground state.", "Without spin–orbit coupling, the gap in r²SCAN+rVV10 of a halide of Tl or Pb is typically about 10% too narrow."], "caution": "Some of these results are doubtful; see the notes after them.", "values": {"filled_shells": {"K 3p": {"electrons_per_atom": 6.0, "centre_eV": -11.74, "lower_mark_eV": -11.8, "upper_mark_eV": -11.7}, "Tl 6s": {"electrons_per_atom": 2.0, "centre_eV": -2.76, "lower_mark_eV": -4.5, "upper_mark_eV": -0.2}, "Tl 6p": {"electrons_per_atom": 0.7, "centre_eV": null, "lower_mark_eV": null, "upper_mark_eV": -1.3}, "Hg 5d": {"electrons_per_atom": 10.0, "centre_eV": -5.45, "lower_mark_eV": -5.7, "upper_mark_eV": -3.3}, "Cl 3p": {"electrons_per_atom": 5.6, "centre_eV": -1.48, "lower_mark_eV": -3.8, "upper_mark_eV": -0.5}}, "shares_within_0.3_eV_of_the_valence_band_top_percent": {"Cl 3p": 74, "Tl 6s": 19, "Hg 5d": 5, "the rest": 2}, "shares_within_0.3_eV_of_the_conduction_band_bottom_percent": {"Cl 3p": 30, "Tl 6p": 13, "Tl 6s": 1, "the rest": 55}, "shares_of_the_highest_filled_state_percent": {"Cl 3p": 69, "Tl 6s": 26, "Hg 5d": 4, "the rest": 1}, "shares_of_the_lowest_empty_state_percent": {"Cl 3p": 29, "Tl 6p": 15, "the rest": 56}}, "structure": {"cell": {"a": 7.294, "b": 6.996, "c": 8.583, "beta": 108.2}, "sites": [["K", "2e", 0.2238, 0.25, 0.061], ["Tl", "2e", 0.2446, 0.25, 0.5588], ["Hg", "2e", 0.7571, 0.25, 0.1989], ["Cl", "2e", 0.5612, 0.25, 0.9031], ["Cl", "2e", 0.5707, 0.25, 0.3929], ["Cl", "4f", -0.0106, 0.011, 0.7483]], "relaxed_in": "r²SCAN+rVV10", "starting_structure": "a calculated one from the Alexandria database"}, "ground_state": {"method": "r²SCAN+rVV10", "program": "our DFT code", "energy_above_hull_meV_per_atom": 50, "magnetic_order": "none"}, "notes_on_the_results": {"notes": ["Part of Tl 6p lies far down, among the s bands, which pull its lower mark down to −14.1 eV, and can pull its centre too, which comes out at −4.77 eV, so neither is given as a value.", "The highest energy at which K 3p holds most of the states is −11.62 eV, and the next band begins 2.20 eV above that.", "The rest of the states lies in shells that aren't named, such as most elements' outer s, or in no orbital, as between the atoms. At the conduction-band bottom it is so large that the named shells are a poor description. Most metals' empty p shells aren't projected on, so their neighbours' counts and shares take in part of that weight."]}, "run_times": {"this_property": ["Our DFT code, r²SCAN+rVV10 single point with density of states (14 atoms, 48 k-points, 448-point k-mesh for the density of states): 27 s on 16 vCPUs (AMD EPYC)."]}}